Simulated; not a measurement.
{"formula": "TiCo2Zn", "space_group": "Fm-3m", "property": "magnetocrystalline anisotropy and orbital moments", "method": {"name": "r²SCAN with spin–orbit coupling, in the projected form, by second variation, summed by tetrahedra", "program": "dft", "known_error": "On 20 ferromagnetic metals in our tests, given their measured structures and orders, it had the measured easy direction for 16 and the anisotropy constant within a factor of two for 10, but another order can reverse its sign. r²SCAN has no unique form for spins that can tilt. On 60 random magnets with small cells, in the DFT code but with smearing, older PAW data and coarser k-meshes, the spin–orbit part in its multicollinear form, which we trust less, differed from the projected form's by a median of 21%, and had the other sign for 6. In the projected form, second variation came within 10% of self-consistent runs for 56 of the 58 of those that had both."}, "notes": ["The anisotropy is for 0 K, and includes the dipolar energy. We haven't tested the orbital moments against measurements.", "The remaining notes are on the crystal's structure and ground state.", "r²SCAN can give a metal moments that are too large, or that the real one lacks, and can choose the wrong order."], "caution": "The crystal's structure or ground state is in some doubt; see the notes after the results.", "structure": {"cell": {"a": 5.803}, "sites": [["Ti", "4a", 0, 0, 0], ["Co", "8c", 0.25, 0.25, 0.25], ["Zn", "4b", 0.5, 0.5, 0.5]], "relaxed_in": "r²SCAN", "starting_structure": "a calculated one from the Open Quantum Materials Database"}, "values": {"anisotropy_constant_MJ_per_m3": -0.82, "anisotropy_energy_meV_per_magnetic_atom": -0.12, "easy_plane_at_right_angles_to": "c", "direction_is_clear_of_the_k_point_error": true, "orbital_moments_μB": {"spins along c": {"Co": 0.044}, "spins along a": {"Co": 0.048}}}, "ground_state": {"method": "r²SCAN", "program": "dft", "energy_above_hull_meV_per_atom": 0, "magnetic_order": "antiferromagnetic"}, "notes_on_the_results": {"notes": ["In the calculated order, spins are opposed in 1/3 of the Co–Co pairs at 2.90 Å and in 2/3 at 4.10 Å. The real crystal's pattern can be another.", "Spin–orbit coupling is added to the collinear state by second variation. In r²SCAN the spin moments within atomic spheres are Co ±1.19 μB.", "The spins lie in the plane at right angles to c. Along c they cost 0.124 meV per magnetic atom more, so K = −0.82 MJ/m³, to within about 0.04 from the k-points and how they are summed. The order has less symmetry than the crystal, and this is for the domain whose spins are reversed by the shortest step along [011] and kept by that along [110].", "In meV per magnetic atom, the energy along a less that along c is made of −0.097 from spin–orbit coupling in second variation with smearing, −0.013 from removing the smearing and −0.014 from the dipolar fields between the atoms (without a sample's shape). Half the change in each element's spin–orbit energy is Ti +0.019, Co −0.132, Zn +0.018. That splits what two elements cause together equally between them, and would add up to the first part if second order were exact.", "Orbital moments are means over a site's atoms, projected on orthogonalised (Löwdin) atomic orbitals, in second variation, and positive where parallel to the atom's spin.", "The dipolar part is summed over the spin density of the run without spin–orbit coupling. It leaves out each atom's field on itself, taking an atom to be all the points that lie nearest to it. With touching spheres as the atoms, it would be −0.013 meV per magnetic atom, in place of −0.014.", "In its projected form, r²SCAN sees the spin density only along the direction that is being tested, so a tilt of the spins away from that direction has no exchange field.", "The finest k-mesh has 4,536 points. The directions' energies are summed on it by tetrahedra, which have no smearing but converge more slowly with the k-mesh. The density, the spin and orbital moments and the elements' shares have a Gaussian smearing of 0.1 eV. The PAW data and the cutoff, of 561 eV, are the defaults of the DFT code.", "The remaining notes are on the crystal's structure and ground state.", "In its magnetic order, a distortion strains the crystal by up to 1.9%, which is averaged out in the structure that is given."]}, "run_times": {"this_property": ["r²SCAN single point (8 atoms, 567 k-points, spin-polarised): 24 s on 4 vCPUs (Intel Xeon).", "NumPy and SciPy, dipolar sum over the spin density: 4 s on 4 vCPUs (Intel Xeon).", "r²SCAN single point with force-theorem magnetic anisotropy, continued from the converged state (8 atoms, 567 k-points, 4,536-point k-mesh for the non-self-consistent bands, spin-polarised): 3.9 min on 4 vCPUs (Intel Xeon).", "Together these used 18 vCPU-minutes."]}}